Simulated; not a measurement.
{"formula": "Ca3Pt2Ga4", "space_group": "C2/m", "property": "electric field gradients and quadrupole couplings", "method": {"name": "r²SCAN", "program": "dft", "known_error": "These runs use's own PAW data, which differ from the ground state's."}, "notes": ["The gradients are for atoms at rest. Vzz is the tensor's principal value of largest size. A coupling is the size of eQVzz/h, for the isotope's tabulated quadrupole moment Q (Stone, IAEA, INDC(NDS)-0833, 2021). A site's number counts its element's sites in the structure's order.", "Spin–orbit coupling is left out, which can move the gradients at and beside Pt. In our tests it moved some heavy elements' by next to nothing, and Bi's in Bi₂Se₃ by over half.", "We haven't compared a gradient at Pt with measurement, so the known error doesn't cover it."], "caution": "Some of these results are doubtful; see the notes after them.", "values": {"sites": {"Ca1": {"Vzz_1e21_V_per_m2": 1.11, "asymmetry": 0.71, "isotope": "43Ca", "quadrupole_coupling_size_MHz": 1.09, "highest_NQR_line_MHz": 0.222}, "Ca2": {"Vzz_1e21_V_per_m2": -1.55, "asymmetry": 0.14, "isotope": "43Ca", "quadrupole_coupling_size_MHz": 1.53, "highest_NQR_line_MHz": 0.327}, "Pt": {"Vzz_1e21_V_per_m2": -19.2, "asymmetry": 0.64, "Vzz_axis": "towards a neighbouring Ga"}, "Ga1": {"Vzz_1e21_V_per_m2": -7.53, "asymmetry": 0.39, "isotope": "69Ga", "quadrupole_coupling_size_MHz": 31.1, "highest_NQR_line_MHz": 16.0}, "Ga2": {"Vzz_1e21_V_per_m2": 7.14, "asymmetry": 0.55, "isotope": "69Ga", "quadrupole_coupling_size_MHz": 29.5, "highest_NQR_line_MHz": 15.5}}}, "structure": {"cell": {"a": 10.83, "b": 4.263, "c": 8.869, "beta": 109.95}, "sites": [["Ca", "2a", 0, 0, 0], ["Ca", "4i", 0.378, 0, 0.3106], ["Pt", "4i", 0.3381, 0, 0.6939], ["Ga", "4i", 0.1266, 0, 0.4297], ["Ga", "4i", 0.2736, 0, 0.9376]], "relaxed_in": "r²SCAN", "starting_structure": "a calculated one from the Alexandria database"}, "ground_state": {"method": "r²SCAN", "program": "dft", "energy_above_hull_meV_per_atom": 38, "magnetic_order": "none"}, "notes_on_the_results": {"notes": ["By Löwdin's projections in the DFT code, Pt's d orbitals hold 9.05 electrons, and dxy + dx²−y² − (dxz + dyz)/2 − dz² is +0.07, with z along the axis of Vzz. These counts move charge from anions to cations, so they compare only between sites with like neighbours, and to about 0.03 electron. A positive imbalance makes Vzz more positive, but uneven p orbitals, which aren't counted, often outweigh it.", "The gradient at Pt is what is left of large parts that cancel.", "At Ca1, Ca2, Ga1 and Ga2, a coarser mesh of k-points may change the gradient by up to a quarter, or by 0.04 × 10²¹ V/m² where it is small."]}, "run_times": {"this_property": ["r²SCAN single point with electric field gradients (9 atoms, 2,304 k-points): 70 s on 16 vCPUs (Intel Xeon).", "r²SCAN single point with electric field gradients on a coarser k-mesh as a check (9 atoms, 960 k-points): 2.0 min on 4 vCPUs (Intel Xeon).", "r²SCAN single point (9 atoms, 480 k-points): 14 s on 16 vCPUs (AMD EPYC).", "Together these used 31 vCPU-minutes."]}}